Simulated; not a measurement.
{"material": "amorphous Si₀.₇Ti₀.₃O₂ on monolayer MoS₂", "family": "amorphous insulators on monolayer channels", "design": {"channel": "MoS2", "host": "Si", "guest": "Ti", "share": 0.3, "nitrogen": 0}, "what": "one periodic stack of amorphous Si₀.₇Ti₀.₃O₂ and monolayer MoS₂, with two interfaces", "formula": "Mo12Ti12H8O84S24Si28", "method": "A stack is periodic, with one perfect trigonal prismatic sheet of 12 formula units between the two faces of a film of the insulator. The film was melted and quenched alone by the learned potential PET-MAD, with every mass set to 25 u, and four hydrogens on each face, which extra anions balance (two H₂O in an oxide). Restraints kept it within 21 Å, the anions apart, and each hydrogen on an anion near its face. That potential, with D3's dispersion, laid the sheet on the film and set the stack's height. Then r²SCAN+rVV10 relaxed its atoms for up to about eight steps at Γ, and r²SCAN at one other k-point lined up the sheet and the film's middle by the potentials at their atoms. The insulator's edges are medians over 6 cells of the glass alone, which PET-MAD quenched and r²SCAN relaxed. They are from PBE0 with 1/ε∞ of exact exchange, in one snapshot of PET-MAD's zero-point and 300 K vibrations. The sheet is cut from the 2H crystal, as r²SCAN+rVV10 relaxes that. Its edges are the free sheet's in HSE06, each moved as spin–orbit coupling moves r²SCAN's. The code is our DFT code, but for the crystal, the spin–orbit shifts and the glass's ε∞, which are VASP's.", "check_against_measurements": {"summary": "This method failed its check, against 20 barriers for holes by photoemission on MoS₂ and WS₂ of one or more layers. A change of insulator was 1.31 eV off (root mean square), where 0.5 was allowed and predicting no change gives 1.28. The values were 1.0 eV off, and the worst, one each of TiO₂ and ZnO, 2.5 eV. Three changes of channel on silica were 0.95 eV off, against 0.57. Six conduction edges by internal photoemission were from 0.4 eV too low to 1.4 eV too high. These figures are from before hydrogen was tethered to the anions in the melt. The channel's gap, which the barrier for electrons subtracts, is unchecked, as are the density, the permittivity and the bonds.", "properties": {}}, "caveats": ["The barriers rest on the dipoles of the film's faces, which the potential and the assumed amount of hydrogen set, and the standard errors leave that out. The potential feels no long-range field, and nothing keeps a film unpolarised. So a stack's barriers are for the film's middle, between faces whose own can differ by 2 eV. An insulator that is grown on a sheet may meet it quite differently, and its screening of the sheet's gap isn't included.", "A stack has a gap if r²SCAN gives it over 0.3 eV at its one k-point. The others are averaged in, and the mean is unsound if they are the majority.", "By our own rule, a cell is partly crystallised if its cations' strongest Bragg peak is over half a perfect crystal's. Glassy ones have 0.15 to 0.4 of it, and some lie between.", "The hybrid's gaps of these glasses can miss those of real films by about 2 eV either way. Silica's is 9.9 eV against a measured 8.9 (Afanas'ev and Stesmans, 2000).", "The quick quench leaves defects in some films, such as molecules of water, or silicon with under four anions."], "against_photoemission": "This very pair wasn't compared. In the check's SiO₂ on monolayer MoS₂, the insulator's conduction edge over the channel's valence edge is 1.41 eV above one group's measured value. In the check's SiO₂ on multilayer MoS₂, the insulator's conduction edge over the channel's valence edge is 0.97 eV above one group's measured value. This design may miss by another amount.", "this_stack": {"electron_barrier_ev": 1.222, "hole_barrier_ev": 3.901, "r2scan_gap_at_one_k_point_ev": 1.667}, "mean_of_all_stacks": {"electron_barrier_ev": 1.43, "hole_barrier_ev": 3.693, "percent_with_a_gap": 100.0}, "partly_crystallised": false, "strongest_bragg_peak_of_the_cations": 0.276, "closest_pair_across_without_hydrogen": {"atoms": "S–O", "angstrom": 2.92}, "hydrogens_on_no_anion": 0, "oxygens_with_two_or_more_hydrogens": 1, "silicons_with_under_four_anions": 0, "quench_ps": 13.8, "structure_from_learned_potential": {"lattice_angstrom": [[11.0, 0.0, 0.0], [-5.5, 9.526, 0.0], [0.0, 0.0, 27.221]], "sites_fractional": [["Mo", 0.1723, 0.6579, 0.0605], ["S", 0.839, 0.3253, 0.0029], ["S", 0.8384, 0.3238, 0.1173], ["Mo", 0.3395, 0.9911, 0.0604], ["S", 0.0051, 0.6576, 0.0035], ["S", 0.0053, 0.6576, 0.1177], ["Mo", 0.1733, 0.157, 0.0599], ["S", 0.836, 0.8203, 0.004], ["S", 0.8383, 0.8246, 0.1178], ["Mo", 0.3393, 0.492, 0.0607], ["S", 0.0054, 0.1576, 0.0032], ["S", 0.0064, 0.158, 0.1156], ["Mo", 0.5059, 0.8238, 0.0604], ["S", 0.1731, 0.4921, 0.0032], ["S", 0.1713, 0.4908, 0.1175], ["Mo", 0.5069, 0.3239, 0.0603], ["S", 0.1717, 0.9895, 0.0034], ["S", 0.1725, 0.9916, 0.1174], ["Mo", 0.6711, 0.6564, 0.0612], ["S", 0.3406, 0.326, 0.0038], ["S", 0.3392, 0.3237, 0.117], ["Mo", 0.8372, 0.9888, 0.0598], ["S", 0.5061, 0.6575, 0.0036], ["S", 0.5051, 0.6583, 0.118], ["Mo", 0.6726, 0.157, 0.0598], ["S", 0.3394, 0.8242, 0.0033], ["S", 0.3396, 0.825, 0.1175], ["Mo", 0.8386, 0.4908, 0.0605], ["S", 0.5055, 0.1572, 0.0029], ["S", 0.5077, 0.1576, 0.117], ["Mo", 0.0047, 0.8236, 0.0606], ["S", 0.6728, 0.4916, 0.0036], ["S", 0.6722, 0.4899, 0.1178], ["Mo", 0.0053, 0.3255, 0.0598], ["S", 0.6715, 0.9893, 0.0027], ["S", 0.6722, 0.9909, 0.1172], ["Ti", 0.9849, 0.9638, 0.7484], ["Ti", 0.0295, 0.2067, 0.2771], ["O", 0.2917, 0.4503, 0.666], ["Si", 0.899, 0.1977, 0.708], ["O", 0.1884, 0.7277, 0.787], ["O", 0.5278, 0.6334, 0.3854], ["O", 0.4473, 0.0251, 0.4469], ["Ti", 0.6831, 0.1297, 0.6259], ["O", 0.6373, 0.2111, 0.7964], ["Si", 0.8349, 0.6623, 0.4341], ["O", 0.243, 0.4394, 0.5754], ["Si", 0.4198, 0.0189, 0.6621], ["O", 0.8504, 0.6969, 0.8494], ["Si", 0.8361, 0.9953, 0.5581], ["O", 0.9067, 0.9728, 0.806], ["Si", 0.7274, 0.4042, 0.494], ["O", 0.719, 0.8567, 0.5295], ["O", 0.399, 0.2362, 0.8055], ["O", 0.6562, 0.7949, 0.8683], ["O", 0.3649, 0.4018, 0.7509], ["O", 0.4911, 0.4171, 0.3296], ["O", 0.5982, 0.8507, 0.4449], ["O", 0.9426, 0.9705, 0.5927], ["Si", 0.1778, 0.8858, 0.6774], ["Si", 0.2734, 0.104, 0.2599], ["O", 0.51, 0.1931, 0.8824], ["O", 0.8832, 0.3736, 0.353], ["O", 0.5417, 0.6283, 0.6992], ["O", 0.4006, 0.7303, 0.8316], ["O", 0.6512, 0.243, 0.4697], ["O", 0.3554, 0.4716, 0.2186], ["Si", 0.0542, 0.3269, 0.8019], ["O", 0.8187, 0.8307, 0.7157], ["O", 0.6676, 0.4314, 0.8348], ["O", 0.5027, 0.9014, 0.5266], ["Ti", 0.508, 0.2653, 0.5807], ["O", 0.1712, 0.1737, 0.2592], ["O", 0.7176, 0.5082, 0.454], ["Ti", 0.1131, 0.1023, 0.3868], ["Si", 0.0126, 0.2049, 0.4725], ["O", 0.6206, 0.665, 0.2948], ["O", 0.0553, 0.0944, 0.4485], ["O", 0.3207, 0.9893, 0.7108], ["O", 0.0852, 0.729, 0.6997], ["Si", 0.7786, 0.5749, 0.808], ["Ti", 0.8446, 0.8573, 0.8596], ["O", 0.8912, 0.4499, 0.5011], ["Si", 0.6685, 0.7196, 0.7375], ["O", 0.7756, 0.7681, 0.4317], ["Si", 0.4941, 0.5639, 0.331], ["O", 0.1434, 0.4903, 0.8184], ["O", 0.0745, 0.9513, 0.6695], ["O", 0.7236, 0.8823, 0.3556], ["O", 0.026, 0.1742, 0.3467], ["O", 0.6353, 0.1747, 0.5647], ["O", 0.4575, 0.6425, 0.5074], ["Ti", 0.0466, 0.6037, 0.4772], ["O", 0.832, 0.1533, 0.2972], ["O", 0.3663, 0.1476, 0.3098], ["O", 0.2687, 0.6506, 0.236], ["O", 0.677, 0.9066, 0.2603], ["O", 0.1655, 0.126, 0.7467], ["O", 0.6859, 0.6065, 0.7701], ["O", 0.6336, 0.1126, 0.2234], ["O", 0.6669, 0.1112, 0.3851], ["O", 0.5438, 0.9813, 0.6612], ["Ti", 0.0343, 0.8345, 0.3061], ["Si", 0.2756, 0.2549, 0.7795], ["O", 0.9528, 0.9544, 0.9101], ["O", 0.0492, 0.6753, 0.3071], ["O", 0.8851, 0.8573, 0.2874], ["Si", 0.5712, 0.8277, 0.8263], ["O", 0.3797, 0.1583, 0.2138], ["Ti", 0.979, 0.5623, 0.36], ["Ti", 0.8504, 0.202, 0.3679], ["Si", 0.2661, 0.6388, 0.7956], ["O", 0.8945, 0.2425, 0.8251], ["Si", 0.5728, 0.1537, 0.4178], ["Si", 0.5675, 0.8095, 0.5033], ["O", 0.0286, 0.3131, 0.7419], ["O", 0.5392, 0.2537, 0.3851], ["O", 0.7706, 0.1075, 0.7458], ["O", 0.645, 0.4059, 0.5423], ["Si", 0.4234, 0.2633, 0.3528], ["Ti", 0.2691, 0.5171, 0.5168], ["O", 0.5124, 0.182, 0.6426], ["O", 0.9075, 0.5745, 0.7769], ["O", 0.2939, 0.2358, 0.3881], ["O", 0.0866, 0.5875, 0.4137], ["Si", 0.7347, 0.0727, 0.2477], ["O", 0.3477, 0.5477, 0.3119], ["Ti", 0.5054, 0.0642, 0.5131], ["O", 0.1123, 0.3899, 0.2664], ["O", 0.7557, 0.0359, 0.5984], ["O", 0.161, 0.2002, 0.6229], ["Si", 0.5497, 0.2668, 0.8286], ["O", 0.1503, 0.3579, 0.4814], ["O", 0.1932, 0.6299, 0.5143], ["Si", 0.2826, 0.3628, 0.6178], ["O", 0.4227, 0.3597, 0.6031], ["Si", 0.7295, 0.8308, 0.2987], ["O", 0.9174, 0.2223, 0.4306], ["O", 0.3164, 0.6101, 0.743], ["O", 0.9738, 0.7208, 0.4688], ["O", 0.9521, 0.092, 0.685], ["O", 0.8966, 0.1214, 0.2201], ["O", 0.0451, 0.8517, 0.772], ["O", 0.9231, 0.1278, 0.5214], ["O", 0.6091, 0.7968, 0.7725], ["Si", 0.3794, 0.5242, 0.7148], ["Si", 0.0528, 0.7125, 0.7594], ["Si", 0.2746, 0.5174, 0.2578], ["O", 0.0916, 0.9398, 0.3617], ["O", 0.1648, 0.272, 0.8178], ["O", 0.2773, 0.9118, 0.6287], ["Si", 0.7357, 0.1403, 0.8007], ["O", 0.8709, 0.6382, 0.3779], ["Si", 0.6542, 0.7845, 0.4043], ["O", 0.1678, 0.9357, 0.2615], ["O", 0.6365, 0.9966, 0.8303], ["O", 0.2182, 0.1628, 0.9005], ["O", 0.8379, 0.2505, 0.6642], ["Si", 0.0315, 0.055, 0.6406], ["O", 0.3918, 0.1227, 0.5403], ["H", 0.9162, 0.1119, 0.1859], ["H", 0.3498, 0.7425, 0.2395], ["H", 0.3531, 0.3832, 0.2224], ["H", 0.464, 0.15, 0.2174], ["H", 0.414, 0.1619, 0.8917], ["H", 0.2003, 0.2116, 0.874], ["H", 0.0521, 0.0302, 0.9086], ["H", 0.2503, 0.2271, 0.928]]}, "structure_after_r2scan": {"lattice_angstrom": [[11.0, 0.0, 0.0], [-5.5, 9.526, 0.0], [0.0, 0.0, 27.221]], "sites_fractional": [["Mo", 0.1787, 0.6387, 0.06], ["S", 0.8455, 0.306, 0.0022], ["S", 0.845, 0.3047, 0.1172], ["Mo", 0.3456, 0.9719, 0.0599], ["S", 0.0118, 0.6385, 0.0027], ["S", 0.0121, 0.6384, 0.1175], ["Mo", 0.1793, 0.1379, 0.0598], ["S", 0.8428, 0.8015, 0.0033], ["S", 0.8447, 0.8048, 0.1177], ["Mo", 0.3449, 0.4725, 0.06], ["S", 0.0119, 0.1387, 0.0027], ["S", 0.0116, 0.1381, 0.116], ["Mo", 0.5124, 0.8053, 0.0597], ["S", 0.1788, 0.4727, 0.0023], ["S", 0.178, 0.4719, 0.1174], ["Mo", 0.5126, 0.3046, 0.06], ["S", 0.1782, 0.9707, 0.0026], ["S", 0.1791, 0.9719, 0.1175], ["Mo", 0.6775, 0.6371, 0.0606], ["S", 0.3463, 0.306, 0.0031], ["S", 0.3455, 0.3055, 0.1169], ["Mo", 0.8441, 0.9701, 0.0595], ["S", 0.5122, 0.6383, 0.0026], ["S", 0.5112, 0.6389, 0.1174], ["Mo", 0.6792, 0.1382, 0.0595], ["S", 0.3454, 0.8052, 0.0025], ["S", 0.346, 0.8056, 0.1173], ["Mo", 0.8453, 0.4717, 0.0601], ["S", 0.5119, 0.1381, 0.0024], ["S", 0.5134, 0.1379, 0.1169], ["Mo", 0.0116, 0.8048, 0.0602], ["S", 0.6786, 0.4716, 0.0028], ["S", 0.6783, 0.4704, 0.1178], ["Mo", 0.012, 0.3063, 0.0596], ["S", 0.6787, 0.9712, 0.0019], ["S", 0.6789, 0.9719, 0.1171], ["Ti", 0.9717, 0.9587, 0.7483], ["Ti", 0.0396, 0.2143, 0.279], ["O", 0.2752, 0.4434, 0.6673], ["Si", 0.8911, 0.1934, 0.7084], ["O", 0.1747, 0.7207, 0.7864], ["O", 0.5399, 0.6468, 0.3828], ["O", 0.4512, 0.0498, 0.4463], ["Ti", 0.6755, 0.1256, 0.6268], ["O", 0.6272, 0.2034, 0.7942], ["Si", 0.8296, 0.672, 0.4401], ["O", 0.2466, 0.4468, 0.5754], ["Si", 0.4111, 0.0122, 0.6627], ["O", 0.8419, 0.6888, 0.8477], ["Si", 0.8322, 0.997, 0.5572], ["O", 0.894, 0.9632, 0.8061], ["Si", 0.7267, 0.4221, 0.5002], ["O", 0.715, 0.8623, 0.5269], ["O", 0.3878, 0.2277, 0.8031], ["O", 0.6449, 0.7856, 0.8672], ["O", 0.3531, 0.3982, 0.7517], ["O", 0.4944, 0.4322, 0.3245], ["O", 0.5988, 0.8606, 0.4422], ["O", 0.9337, 0.9656, 0.592], ["Si", 0.1687, 0.8819, 0.6766], ["Si", 0.2945, 0.1224, 0.2618], ["O", 0.5004, 0.1859, 0.88], ["O", 0.9065, 0.3885, 0.3542], ["O", 0.529, 0.623, 0.6986], ["O", 0.3901, 0.7264, 0.8312], ["O", 0.6512, 0.2646, 0.4729], ["O", 0.3565, 0.4835, 0.2168], ["Si", 0.0446, 0.3215, 0.8023], ["O", 0.8068, 0.8293, 0.7141], ["O", 0.6557, 0.4238, 0.8317], ["O", 0.4998, 0.9104, 0.5232], ["Ti", 0.5047, 0.2679, 0.5848], ["O", 0.1854, 0.1849, 0.2637], ["O", 0.7065, 0.5347, 0.4679], ["Ti", 0.1219, 0.1164, 0.3878], ["Si", 0.0143, 0.2115, 0.4735], ["O", 0.6409, 0.6856, 0.2934], ["O", 0.0698, 0.1103, 0.4504], ["O", 0.3104, 0.9822, 0.7109], ["O", 0.0757, 0.7239, 0.6979], ["Si", 0.7675, 0.5684, 0.8059], ["Ti", 0.8334, 0.8471, 0.86], ["O", 0.8917, 0.4673, 0.5011], ["Si", 0.6572, 0.7167, 0.7365], ["O", 0.7866, 0.7884, 0.4288], ["Si", 0.5077, 0.5841, 0.3273], ["O", 0.1345, 0.4848, 0.8188], ["O", 0.0687, 0.9504, 0.6678], ["O", 0.729, 0.9014, 0.3539], ["O", 0.0295, 0.1825, 0.3489], ["O", 0.6297, 0.1747, 0.566], ["O", 0.4532, 0.6512, 0.5045], ["Ti", 0.0496, 0.6218, 0.4794], ["O", 0.8399, 0.1627, 0.2984], ["O", 0.3832, 0.161, 0.3128], ["O", 0.2506, 0.6489, 0.2345], ["O", 0.686, 0.9243, 0.2579], ["O", 0.1531, 0.1214, 0.7455], ["O", 0.6766, 0.6044, 0.7687], ["O", 0.6483, 0.1386, 0.2248], ["O", 0.6718, 0.1393, 0.3859], ["O", 0.5354, 0.9748, 0.6611], ["Ti", 0.0496, 0.8612, 0.3038], ["Si", 0.2638, 0.2486, 0.779], ["O", 0.9444, 0.9456, 0.9095], ["O", 0.0369, 0.6925, 0.3112], ["O", 0.9028, 0.8923, 0.2868], ["Si", 0.5613, 0.8223, 0.826], ["O", 0.4023, 0.1869, 0.2167], ["Ti", 0.9793, 0.5743, 0.3636], ["Ti", 0.8544, 0.2112, 0.3684], ["Si", 0.2549, 0.6342, 0.7958], ["O", 0.8846, 0.2375, 0.8251], ["Si", 0.5792, 0.182, 0.4194], ["Si", 0.5646, 0.8182, 0.5004], ["O", 0.0199, 0.3093, 0.7421], ["O", 0.5505, 0.2888, 0.3884], ["O", 0.7638, 0.0996, 0.746], ["O", 0.6522, 0.4128, 0.5518], ["Si", 0.4331, 0.2851, 0.3526], ["Ti", 0.2662, 0.5275, 0.5175], ["O", 0.5046, 0.1766, 0.6447], ["O", 0.895, 0.5675, 0.7739], ["O", 0.3, 0.2571, 0.386], ["O", 0.094, 0.6102, 0.4162], ["Si", 0.7471, 0.0924, 0.2471], ["O", 0.3658, 0.5772, 0.3081], ["Ti", 0.5041, 0.0763, 0.5131], ["O", 0.122, 0.3979, 0.2712], ["O", 0.7507, 0.0364, 0.5974], ["O", 0.1481, 0.1997, 0.6202], ["Si", 0.5385, 0.2587, 0.8264], ["O", 0.1457, 0.3697, 0.4823], ["O", 0.1913, 0.6412, 0.5184], ["Si", 0.2732, 0.3617, 0.6185], ["O", 0.4147, 0.3574, 0.6073], ["Si", 0.742, 0.8536, 0.2969], ["O", 0.9142, 0.2206, 0.432], ["O", 0.3047, 0.6065, 0.7429], ["O", 0.974, 0.7368, 0.4722], ["O", 0.9437, 0.0892, 0.684], ["O", 0.9102, 0.1419, 0.2206], ["O", 0.0336, 0.8456, 0.7695], ["O", 0.925, 0.1323, 0.5223], ["O", 0.5974, 0.793, 0.7716], ["Si", 0.3673, 0.5197, 0.7152], ["Si", 0.041, 0.706, 0.7575], ["Si", 0.2782, 0.5294, 0.2567], ["O", 0.1014, 0.9546, 0.3617], ["O", 0.1533, 0.2642, 0.8179], ["O", 0.2704, 0.9087, 0.6283], ["Si", 0.7265, 0.1341, 0.8005], ["O", 0.8493, 0.6116, 0.3877], ["Si", 0.6614, 0.7999, 0.4019], ["O", 0.1922, 0.953, 0.2611], ["O", 0.6282, 0.9914, 0.8305], ["O", 0.213, 0.1511, 0.8997], ["O", 0.8283, 0.2472, 0.6653], ["Si", 0.0232, 0.0529, 0.6397], ["O", 0.3907, 0.1339, 0.5414], ["H", 0.9338, 0.1339, 0.1865], ["H", 0.3274, 0.7384, 0.2247], ["H", 0.3726, 0.4059, 0.2213], ["H", 0.4863, 0.1766, 0.2179], ["H", 0.4037, 0.1516, 0.8894], ["H", 0.1927, 0.2042, 0.8757], ["H", 0.0453, 0.017, 0.9086], ["H", 0.2464, 0.2107, 0.9286]]}, "definitions": "The barrier for holes is the channel's valence edge less the insulator's, and that for electrons is the insulator's conduction edge less the channel's. By our own rule, the glass's valence edge passes over one filled level for every 20 anions, which in oxides usually puts it 0.2 to 0.7 eV under the highest, and with nitrogen can put it further. Its conduction edge passes over up to as many empty levels that are spread over fewer than ten atoms.", "run_times": ["r²SCAN and HSE06 on the channel in our DFT code, 2 runs (3 to 12 atoms): 8 to 30 s each on 16 vCPUs (AMD EPYC, Intel Xeon).", "melt, quench and vibrations of the glass with PET-MAD, 6 runs (111 atoms): 951 to 2,157 s each on 4 vCPUs (AMD EPYC, Intel Xeon).", "r²SCAN relaxation of the glass in our DFT code, 6 runs (111 atoms): 108 to 285 s each on 16 vCPUs (AMD EPYC).", "levels of the glass in our DFT code, once with HSE06 and twice with dielectric-dependent PBE0, 6 runs (111 atoms): 272 to 908 s each on 16 vCPUs (AMD EPYC, Intel Xeon).", "melt and quench of the film with PET-MAD, 16 runs (132 atoms): 1,597 to 3,472 s each on 4 vCPUs (AMD EPYC).", "relaxation of the sheet on the film with PET-MAD and D3, 16 runs (168 atoms): 308 to 651 s each on 4 vCPUs (AMD EPYC).", "r²SCAN+rVV10 relaxation of the stack in our DFT code, 16 runs (168 atoms): 65 to 126 s each on 16 vCPUs (AMD EPYC)."]}